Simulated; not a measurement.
{"formula": "CoNiPt", "space_group": "I4mm", "property": "Bader charges", "method": {"name": "r²SCAN, with Bader's analysis of the density", "program": "our DFT code", "known_error": "In our tests on over 100 crystals, our DFT code's and VASP's mean charges of an element differed by 0.01 e in the median, and by about 0.3 e at most, in perchlorates, where our DFT code's match a calculation with all the electrons."}, "notes": ["A Bader charge is not an oxidation state: in a salt it's usually smaller, and in an alloy it also counts how the atoms share the space.", "Our own script averages the atoms' charges, and gives any maximum of the density on a bond between two like atoms of a non-metal or metalloid to those atoms.", "Electrons between the atoms, as in an electride, count as an atom's unless the density has a maximum there.", "The values leave out spin–orbit coupling.", "The remaining notes are on the crystal's structure and ground state.", "r²SCAN puts the magnetic metals Cr, Fe and Co too low in energy beside many of their compounds, so one that has been made can seem unstable, most of all where that element is among its competing phases.", "r²SCAN can give a metal moments that are too large, or that the real one lacks, and can choose the wrong order."], "caution": "The crystal's structure or ground state is in some doubt; see the notes after the results.", "structure": {"cell": {"a": 2.64, "c": 10.698}, "sites": [["Co", "2a", 0, 0, 0], ["Ni", "2a", 0, 0, 0.3486], ["Pt", "2a", 0, 0, 0.673]], "relaxed_in": "r²SCAN", "starting_structure": "a calculated one from the Alexandria database"}, "values": {"mean_charges_e": {"Co": 0.38, "Ni": 0.09, "Pt": -0.48}, "mean_basin_volumes_Å3": {"Co": 10.4, "Ni": 10.8, "Pt": 16.1}}, "ground_state": {"method": "r²SCAN", "program": "our DFT code", "energy_above_hull_meV_per_atom": 59, "magnetic_order": "ferromagnetic"}, "notes_on_the_results": {"notes": ["The remaining notes are on the crystal's structure and ground state.", "Another structure of this formula, one from Alexandria in space group Imm2, lies 34 meV per atom below the crystal."]}, "run_times": {"this_property": ["Our DFT code, r²SCAN single point with Bader charges (3 atoms, 6,561 k-points, spin-polarised): 3.1 min on 4 vCPUs (Intel Xeon)."]}}